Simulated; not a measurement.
{"formula": "Ti8CO4", "space_group": "P-4m2", "property": "plasma frequency and Fermi velocity", "method": {"name": "r²SCAN", "program": "The DFT code and BoltzTraP2 26.3.1", "known_error": "In our tests on 28 metals, its plasma frequencies missed the measured ones by 13% in the median and were mostly too high, most of all in the magnets Fe and FeSn, at 1.7 and 2.6 times the measured."}, "notes": ["BoltzTraP2 interpolated the bands from 858 irreducible k-points. The sums over the Fermi surface are at 300 K, without spin–orbit coupling. The plasma frequency is Drude's, unscreened. All electrons are taken to have one mean free path λ, which isn't calculated. Correlations that make electrons heavier are left out."], "values": {"plasma_frequency_eV": 2.23, "rms_fermi_velocity_1e5_m_per_s": 1.72, "resistivity_times_mean_free_path_1e-16_ohm_m2": 19.4, "lowest_plasma_frequency_eV": 2.21, "highest_plasma_frequency_eV": 2.26, "resistivity_times_mean_free_path_along_best_axis_1e-16_ohm_m2": 19.1, "resistivity_times_mean_free_path_along_worst_axis_1e-16_ohm_m2": 19.5}, "structure": {"cell": {"a": 4.23, "c": 8.37}, "sites": [["Ti", "2e", 0, 0, 0.2499], ["Ti", "2f", 0.5, 0.5, 0.2564], ["Ti", "2g", 0, 0.5, 0.0033], ["Ti", "2g", 0, 0.5, 0.5003], ["C", "1a", 0, 0, 0], ["O", "1b", 0.5, 0.5, 0], ["O", "1c", 0.5, 0.5, 0.5], ["O", "2g", 0, 0.5, 0.2509]], "relaxed_in": "r²SCAN", "starting_structure": "a calculated one, made by putting other elements into a structure from the Materials Project or the Crystallography Open Database and relaxing it with the learned potential PET-OMat"}, "ground_state": {"method": "r²SCAN", "program": "dft", "energy_above_hull_meV_per_atom": 106, "magnetic_order": "none"}, "notes_on_the_results": {"notes": ["The plasma frequency is 2.21 eV in the ab plane and 2.26 along c, with a root mean square of 2.23. On their own k-mesh, these sums have 0.74 states per eV and atom at the Fermi level.", "The resistivity times λ is 19.5 × 10⁻¹⁶ Ω m² in the ab plane and 19.1 along c, with a harmonic mean of 19.4."]}, "run_times": {"this_property": ["r²SCAN single point with band energies (13 atoms, 294 k-points, bands at 60 k-points): 22 s on 4 vCPUs (AMD EPYC).", "r²SCAN single point with band energies, 6 runs (13 atoms, 294 k-points): from 14 s (bands at 140 k-points) to 37 s (bands at 858 k-points) on 16 vCPUs (AMD EPYC), summing to 2.4 min.", "BoltzTraP2, band interpolation and Boltzmann transport, 4 runs (13 atoms, 6 bands): from 5 s (60 irreducible k-points) to 8 s (858 irreducible k-points) on 4 vCPUs (AMD EPYC), summing to 25 s.", "Together these used 41 vCPU-minutes."]}}